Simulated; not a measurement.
{"material": "amorphous SiO₂/largely crystalline HfO₂ with an oxide layer of 50% La and 50% Th", "family": "dipole layers between amorphous silica and largely crystalline hafnia", "design": {"dopant": "Th", "codopant": "La", "share": 50}, "added_cations_1e14_per_cm2": {"La": 3.63, "Th": 3.63}, "method": "Learned potentials made this structure. NEP89 quenched the two films, and PET-MAD relaxed them, and then, with every mass set to 25 u, melted the middle of the stack at 5000 K, held it at 3200 K for 4.5 ps, cooled it to 1400 K in 9 ps and then to 100 K, and relaxed it. r²SCAN at 500 eV (PAW, Γ point, dipole correction) then relaxed it for up to 12 steps, towards 0.12 eV/Å. Atoms tagged 0 stayed where the potentials put them, and those tagged 2 moved as one body. The undoped stacks' and crystalline oxides' values were calculated beforehand in the DFT code, with the same PAW files. A threshold shift is the vacuum step of a blank, which is the same stack with a layer of HfO₂, less this stack's.", "check_against_measurements": "This method missed its check: for six elements, differences between mean shifts were 0.32 V off, where 0.25 was allowed and predicting no change gives 0.44. That supports a large change's direction, and not its size. The other quantities are unchecked. No measured shift was compared for Th.", "limits": "There is no silicon channel, gate metal or fixed charge, and the layer was put at the interface by hand. The potentials have no explicit long-range electrostatics. PET-MAD's energies favour large dipoles more than r²SCAN's do, so it probably exaggerates differences between layers. The slab's free faces can set its gap. The melt's height is fixed by an assumed volume for each oxide, which the added thickness mostly repeats.", "note": "This is one small glass. Its step scatters from glass to glass by 0.6 to 1.2 V, depending on the layer, so only the mean of many is a prediction. A state's shares are as the DFT code divides it among the atoms, and another division would give other shares.", "zero_of_the_shifts": "The blank only adds HfO₂ to HfO₂, which should shift nothing, yet its vacuum step lies 0.26 ± 0.05 V from that of the stack with no layer, for an unknown cause. So the zero of these shifts is unsure by about that much, and those from the blank were mostly more negative than the measured ones.", "threshold_shift_of_all_cells_V": {"mean": -0.472, "standard_error": 0.069, "cells": 128, "mean_from_the_stack_with_no_layer": -0.207}, "r2SCAN": {"vacuum_step_hafnia_less_silica_eV": 1.566, "slab_gap_eV": 3.551, "highest_filled_state_shares": {"Si": 0.0, "O": 0.94, "Hf": 0.05, "Th": 0.01, "La": 0.0}, "lowest_empty_state_shares": {"Si": 0.19, "O": 0.56, "Hf": 0.01, "Th": 0.01, "La": 0.24}, "threshold_shift_V": -1.962, "largest_force_left_eV_per_angstrom": 0.091, "dopants": {"La": {"effective_coordination_number": 4.81, "oxygen_bond_angstrom": 2.378, "share_of_its_oxygens_on_Si": 0.57, "share_of_its_oxygens_on_Hf": 0.43}, "Th": {"effective_coordination_number": 7.38, "oxygen_bond_angstrom": 2.423, "share_of_its_oxygens_on_Si": 0.17, "share_of_its_oxygens_on_Hf": 0.75}}, "Si_O_Si_bridges": 42, "oxygens_on_one_Si": 12, "O_O_bonds": 0}, "structure_from_the_learned_potentials": {"cell_angstrom": [10.5, 10.5, 30.0], "elements": "Si O O Si Si Si Si O O Si Si O Si O O O O O O Si O O Si O O O O Si O Si O Si O O O O O O Si O O O Si O Si O Si Si O Si O Si Si O O Si O O O O O O O Si O Si O O O O O O O O O O Hf O O O O O O Hf Hf O Hf Hf Hf Hf O Hf O O Hf Hf Hf O O O O O O Hf Hf O O O O O O O Hf O O Hf O O O O O Hf O Hf O O O O O O O Hf O Hf O Hf Hf O O O Hf O Hf Hf Th O O O O Th O La La La O O Th Th O O O O O La O O", "tags": "1110011111001010100011011001101010001010101110000111001010011011011101011112112112111111121112112111212211211121221112212111221212211211211122111111111111111111111111", "positions_angstrom": [[0.91, 9.854, 13.676], [2.759, 5.658, 9.637], [10.435, 9.586, 18.048], [3.596, 3.694, 6.398], [5.059, 10.08, 8.218], [9.475, 4.679, 11.319], [3.678, 5.792, 14.704], [0.111, 10.29, 12.229], [4.202, 1.328, 15.163], [2.398, 7.617, 12.452], [6.963, 6.134, 7.985], [6.933, 4.547, 8.276], [0.548, 0.121, 10.69], [4.485, 0.013, 5.008], [0.019, 10.011, 14.959], [4.47, 0.942, 7.522], [0.249, 5.748, 19.936], [0.477, 1.61, 7.665], [4.698, 9.013, 7.07], [1.615, 8.083, 6.857], [0.956, 1.699, 10.594], [0.036, 6.157, 9.052], [4.222, 6.594, 6.351], [8.084, 0.496, 18.287], [8.83, 3.832, 10.104], [10.227, 4.294, 7.007], [6.672, 10.283, 8.384], [3.356, 9.958, 10.857], [1.653, 2.782, 12.783], [5.058, 1.201, 6.005], [5.116, 0.088, 12.975], [3.952, 9.093, 5.606], [9.949, 10.43, 9.521], [4.401, 7.62, 5.07], [2.312, 8.982, 5.648], [0.42, 6.954, 6.784], [0.917, 4.291, 14.767], [8.428, 6.353, 7.283], [2.979, 4.112, 9.19], [5.656, 6.439, 7.093], [1.863, 9.78, 10.256], [4.059, 3.789, 7.946], [2.254, 2.229, 11.385], [3.243, 3.335, 10.629], [7.472, 3.363, 9.286], [4.502, 2.638, 5.554], [7.608, 0.792, 7.486], [0.862, 3.185, 7.482], [8.03, 2.126, 8.357], [7.247, 6.898, 11.048], [3.514, 8.72, 11.92], [1.221, 6.003, 10.158], [9.959, 5.845, 7.524], [2.048, 3.235, 6.382], [7.22, 8.411, 11.612], [10.395, 0.1, 7.919], [6.969, 6.901, 9.424], [1.39, 3.783, 8.909], [3.802, 5.15, 5.75], [4.471, 9.81, 9.7], [3.328, 1.001, 11.425], [8.996, 0.065, 7.056], [3.216, 6.432, 13.2], [0.344, 3.303, 13.635], [0.916, 9.347, 7.658], [3.922, 0.119, 14.114], [6.399, 2.918, 10.406], [6.12, 6.041, 11.874], [6.688, 1.162, 6.17], [1.514, 7.243, 11.148], [2.917, 7.122, 7.266], [0.58, 4.896, 11.158], [3.948, 1.166, 20.876], [2.383, 3.57, 19.896], [6.615, 8.451, 21.179], [6.91, 0.272, 24.992], [7.979, 2.879, 15.02], [5.16, 3.519, 20.464], [8.84, 6.048, 23.352], [9.265, 7.6, 21.191], [4.946, 1.889, 17.844], [10.104, 4.008, 22.611], [2.319, 0.187, 13.704], [6.973, 2.205, 18.021], [9.691, 7.699, 19.144], [8.607, 4.764, 15.487], [0.617, 2.881, 16.569], [6.406, 5.066, 20.282], [0.392, 2.358, 21.803], [5.438, 5.848, 23.862], [6.279, 6.131, 22.039], [5.729, 2.16, 21.877], [8.97, 6.195, 17.877], [3.75, 9.439, 23.82], [2.913, 1.715, 19.17], [10.442, 5.939, 21.983], [7.776, 7.626, 22.646], [6.163, 6.54, 18.976], [9.258, 10.283, 20.53], [3.959, 4.186, 14.406], [6.822, 4.849, 24.836], [8.372, 5.058, 20.675], [0.542, 7.549, 23.116], [5.67, 9.89, 23.802], [1.845, 8.902, 18.633], [5.441, 9.575, 19.222], [7.584, 2.714, 22.902], [7.319, 4.142, 18.558], [7.67, 9.935, 13.992], [0.925, 8.52, 20.302], [2.162, 2.511, 22.737], [3.533, 7.759, 18.477], [2.914, 0.583, 22.565], [6.236, 7.919, 23.972], [9.26, 2.654, 17.511], [7.229, 10.077, 20.09], [3.596, 8.221, 21.482], [6.555, 0.304, 22.185], [4.796, 4.135, 22.839], [8.026, 8.576, 18.752], [3.683, 6.58, 24.364], [3.296, 4.359, 21.558], [4.011, 5.8, 20.3], [9.969, 0.945, 19.002], [8.718, 9.305, 23.263], [10.062, 0.84, 22.707], [2.573, 6.144, 15.816], [9.075, 2.435, 24.942], [8.955, 7.577, 15.382], [2.011, 5.674, 22.33], [4.63, 1.326, 23.388], [9.39, 4.444, 19.035], [9.871, 2.717, 20.077], [8.352, 0.964, 23.823], [2.982, 10.448, 18.146], [10.383, 9.301, 22.022], [8.476, 4.091, 24.037], [6.792, 1.627, 20.029], [1.369, 0.945, 20.483], [7.354, 1.252, 16.078], [2.633, 7.707, 23.12], [1.629, 9.638, 22.868], [4.409, 3.122, 16.166], [4.913, 7.815, 20.104], [8.566, 9.641, 16.162], [1.082, 1.575, 17.981], [9.57, 3.808, 12.722], [0.504, 4.6, 17.516], [4.619, 4.917, 17.287], [0.01, 6.236, 15.848], [8.66, 6.078, 11.424], [4.946, 9.932, 17.03], [5.999, 8.187, 13.794], [7.254, 0.399, 12.156], [5.205, 6.318, 14.963], [10.083, 2.262, 14.688], [6.796, 5.957, 16.821], [2.707, 5.491, 18.264], [6.564, 8.358, 16.221], [4.134, 9.216, 14.903], [2.629, 3.205, 17.056], [1.344, 8.27, 13.497], [6.425, 3.561, 16.158], [5.4, 3.939, 12.273], [6.996, 2.65, 13.322], [0.959, 7.286, 17.755]]}, "structure_after_r2SCAN": {"cell_angstrom": [10.5, 10.5, 30.0], "elements": "Si O O Si Si Si Si O O Si Si O Si O O O O O O Si O O Si O O O O Si O Si O Si O O O O O O Si O O O Si O Si O Si Si O Si O Si Si O O Si O O O O O O O Si O Si O O O O O O O O O O Hf O O O O O O Hf Hf O Hf Hf Hf Hf O Hf O O Hf Hf Hf O O O O O O Hf Hf O O O O O O O Hf O O Hf O O O O O Hf O Hf O O O O O O O Hf O Hf O Hf Hf O O O Hf O Hf Hf Th O O O O Th O La La La O O Th Th O O O O O La O O", "tags": "1110011111001010100011011001101010001010101110000111001010011011011101011112112112111111121112112111212211211121221112212111221212211211211122111111111111111111111111", "positions_angstrom": [[0.899, 9.841, 13.597], [2.762, 5.688, 9.568], [10.5, 9.597, 17.861], [3.596, 3.694, 6.398], [5.059, 10.08, 8.218], [9.518, 4.704, 11.231], [3.685, 5.77, 14.545], [0.072, 10.282, 12.173], [4.17, 1.37, 14.995], [2.396, 7.617, 12.371], [6.963, 6.134, 7.985], [6.933, 4.547, 8.276], [0.574, 0.128, 10.666], [4.485, 0.013, 5.008], [0.043, 9.98, 14.902], [4.47, 0.942, 7.522], [0.337, 5.762, 19.719], [0.477, 1.61, 7.665], [4.698, 9.013, 7.07], [1.615, 8.083, 6.857], [0.984, 1.703, 10.549], [0.033, 6.17, 9.033], [4.222, 6.594, 6.351], [8.183, 0.561, 18.152], [8.898, 3.885, 9.983], [10.227, 4.294, 7.007], [6.672, 10.283, 8.384], [3.386, 9.965, 10.845], [1.704, 2.786, 12.708], [5.058, 1.201, 6.005], [5.086, 0.094, 12.82], [3.952, 9.093, 5.606], [9.96, 10.435, 9.506], [4.401, 7.62, 5.07], [2.312, 8.982, 5.648], [0.42, 6.954, 6.784], [0.92, 4.332, 14.59], [8.428, 6.353, 7.283], [2.981, 4.132, 9.18], [5.656, 6.439, 7.093], [1.888, 9.794, 10.237], [4.059, 3.789, 7.946], [2.296, 2.241, 11.321], [3.269, 3.378, 10.6], [7.498, 3.377, 9.279], [4.502, 2.638, 5.554], [7.608, 0.792, 7.486], [0.862, 3.185, 7.482], [8.03, 2.126, 8.357], [7.31, 6.955, 10.998], [3.535, 8.696, 11.868], [1.24, 6.041, 10.114], [9.959, 5.845, 7.524], [2.048, 3.235, 6.382], [7.313, 8.472, 11.514], [10.395, 0.1, 7.919], [6.984, 6.936, 9.384], [1.39, 3.783, 8.909], [3.802, 5.15, 5.75], [4.478, 9.765, 9.672], [3.381, 1.038, 11.291], [8.996, 0.065, 7.056], [3.177, 6.378, 13.047], [0.366, 3.295, 13.501], [0.916, 9.347, 7.658], [3.903, 0.144, 13.969], [6.47, 2.927, 10.42], [6.176, 6.127, 11.823], [6.688, 1.162, 6.17], [1.507, 7.306, 11.052], [2.917, 7.122, 7.266], [0.626, 4.938, 11.123], [4.011, 1.181, 20.649], [2.399, 3.589, 19.74], [6.71, 8.469, 20.95], [7.007, 0.296, 24.772], [8.058, 2.862, 15.008], [5.221, 3.535, 20.25], [8.937, 6.073, 23.132], [9.356, 7.613, 20.971], [4.962, 1.919, 17.709], [10.201, 4.032, 22.391], [2.301, 0.184, 13.514], [7.002, 2.232, 17.903], [9.759, 7.733, 18.943], [8.632, 4.78, 15.293], [0.68, 2.894, 16.39], [6.48, 5.077, 20.092], [0.486, 2.39, 21.578], [5.534, 5.873, 23.642], [6.362, 6.164, 21.812], [5.814, 2.196, 21.682], [9.032, 6.204, 17.693], [3.847, 9.464, 23.6], [2.979, 1.766, 18.953], [10.535, 5.963, 21.772], [7.873, 7.651, 22.426], [6.25, 6.552, 18.787], [9.335, 10.231, 20.319], [3.94, 4.158, 14.266], [6.919, 4.874, 24.616], [8.457, 5.09, 20.48], [0.639, 7.574, 22.896], [5.767, 9.915, 23.582], [1.907, 8.916, 18.408], [5.537, 9.6, 19.006], [7.681, 2.739, 22.682], [7.394, 4.158, 18.386], [7.666, 9.955, 13.9], [1.022, 8.535, 20.086], [2.259, 2.536, 22.517], [3.59, 7.78, 18.28], [3.011, 0.608, 22.344], [6.332, 7.943, 23.752], [9.273, 2.698, 17.175], [7.295, 10.108, 19.902], [3.692, 8.24, 21.259], [6.652, 0.328, 21.964], [4.893, 4.16, 22.618], [8.103, 8.604, 18.434], [3.78, 6.604, 24.144], [3.364, 4.358, 21.379], [4.085, 5.808, 20.089], [10.062, 0.928, 18.841], [8.816, 9.33, 23.043], [10.16, 0.864, 22.487], [2.603, 6.16, 15.658], [9.172, 2.46, 24.721], [8.846, 7.546, 15.29], [2.108, 5.699, 22.109], [4.727, 1.35, 23.168], [9.46, 4.469, 18.842], [9.915, 2.724, 19.844], [8.449, 0.989, 23.602], [3.007, 10.489, 17.961], [10.484, 9.322, 21.826], [8.573, 4.116, 23.817], [6.852, 1.651, 19.864], [1.41, 0.962, 20.259], [7.276, 1.209, 15.989], [2.73, 7.732, 22.9], [1.726, 9.663, 22.648], [4.458, 3.153, 16.053], [5.0, 7.833, 19.886], [8.535, 9.628, 16.077], [1.123, 1.592, 17.774], [9.595, 3.76, 12.57], [0.558, 4.622, 17.314], [4.66, 4.968, 17.081], [0.011, 6.258, 15.664], [8.707, 6.101, 11.351], [4.956, 10.001, 16.84], [5.987, 8.221, 13.652], [7.314, 0.46, 12.086], [5.239, 6.262, 14.702], [10.15, 2.227, 14.53], [6.852, 6.031, 16.642], [2.747, 5.516, 18.11], [6.491, 8.368, 16.044], [4.083, 9.236, 14.75], [2.693, 3.231, 16.96], [1.336, 8.253, 13.422], [6.468, 3.577, 16.029], [5.516, 4.011, 12.325], [7.083, 2.641, 13.284], [1.002, 7.298, 17.536]]}, "run_times": ["melt and quench of 2 cells with the learned potential PET-MAD, 64 runs (166 atoms): 2,621 to 6,286 s each on 4 vCPUs (AMD EPYC, Intel Xeon).", "r²SCAN relaxation, 128 runs (166 atoms): 142 to 2,035 s each on 16 vCPUs (AMD EPYC, Intel Xeon).", "HSE06 single point, 4 runs (166 atoms): 445 to 639 s each on 16 vCPUs (AMD EPYC)."]}